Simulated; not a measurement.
{"formula": "AlSiP", "space_group": "P3m1", "property": "second-order optical susceptibility", "method": {"name": "r²SCAN perturbation theory to third order, for the electrons at low frequency with the ions held", "program": "The DFT code, with our own scripts for the figures over directions", "known_error": "In our tests on CdTe, ZnGeP₂, GaAs and ZnO, whose gaps in r²SCAN are under 1.5 eV, the largest entries were 1.2, 1.2, 1.35 and 3.2 times those measured with infrared light (ZnO's by Zu et al., arXiv:2304.14532), and a smaller entry was far rougher."}, "notes": ["The response has local fields but no excitons, and keeps r²SCAN's own gap, which is about 1.3 eV on its k-mesh, though a mesh can miss the band edges.", "d is half of χ⁽²⁾, in Voigt's notation with x along a and z along c. Symmetry, and Kleinman's at low frequency, gives the entries that aren't listed, and all change sign in the inverted crystal.", "A powder's d is Kurtz and Perry's root mean square over orientations, which ignores phase matching. The largest d is a size, without its sign.", "The remaining notes are on the crystal's structure and ground state.", "The gap in r²SCAN is typically 20 to 30% too narrow, by our tests."], "structure": {"cell": {"a": 3.865, "c": 9.527}, "sites": [["Al", "1a", 0, 0, 0], ["Al", "1b", "1/3", "2/3", 0.3331], ["Si", "1a", 0, 0, 0.7401], ["Si", "1c", "2/3", "1/3", 0.6586], ["P", "1b", "1/3", "2/3", 0.0863], ["P", "1c", "2/3", "1/3", 0.4181]], "relaxed_in": "r²SCAN", "starting_structure": "a calculated one from the Alexandria database"}, "values": {"powder_d_pm_per_V": 16.3, "largest_d_with_pump_and_harmonic_polarised_alike_pm_per_V": 34.7, "light_polarised_for_that_d": "along c", "d_pm_per_V": {"d33": -34.7, "d22": 10.3, "d31": 8.6}, "refractive_indices_for_light_polarised": {"across c": 2.989, "along c": 2.992}, "miller_ratio_pm_per_V": 0.033}, "ground_state": {"method": "r²SCAN", "program": "dft", "energy_above_hull_meV_per_atom": 58, "magnetic_order": "none"}, "notes_on_the_results": {"notes": ["Miller's ratio is the powder's d over the cube of the mean linear susceptibility. The run bounds its own numerical error at 0.02 pm/V in an entry of d."]}, "run_times": {"this_property": ["r²SCAN DFPT Raman tensors and χ⁽²⁾ with their ground state (6 atoms, 108 k-points, 400-point k-mesh for the density and further k-points of its own for the field's response): 56 s on 16 vCPUs (AMD EPYC)."]}}